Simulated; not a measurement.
{"formula": "La4RuIr2", "space_group": "C2/m", "property": "electric field gradients and quadrupole couplings", "method": {"name": "r²SCAN", "program": "dft", "known_error": "These runs use's own PAW data, which differ from the ground state's."}, "notes": ["The gradients are for atoms at rest. Vzz is the tensor's principal value of largest size. A coupling is the size of eQVzz/h, for the isotope's tabulated quadrupole moment Q (Stone, IAEA, INDC(NDS)-0833, 2021). A site's number counts its element's sites in the structure's order.", "Spin–orbit coupling is left out, which can move the gradients at and beside Ir. In our tests it moved some heavy elements' by next to nothing, and Bi's in Bi₂Se₃ by over half."], "caution": "Some of these results are doubtful; see the notes after them.", "values": {"sites": {"La1": {"Vzz_1e21_V_per_m2": 11.6, "asymmetry": 0.43, "isotope": "139La", "quadrupole_coupling_size_MHz": 57.9, "highest_NQR_line_MHz": 12.2}, "La2": {"Vzz_1e21_V_per_m2": 8.2, "asymmetry": 0.41, "isotope": "139La", "quadrupole_coupling_size_MHz": 40.9, "highest_NQR_line_MHz": 8.61}, "Ru": {"Vzz_1e21_V_per_m2": -8.5, "asymmetry": 0.67, "isotope": "101Ru", "quadrupole_coupling_size_MHz": 94.5, "highest_NQR_line_MHz": 26.4}, "Ir": {"Vzz_1e21_V_per_m2": -32.4, "asymmetry": 0.64, "Vzz_axis": "at 16° to its shortest bond (to Ir)", "isotope": "191Ir", "quadrupole_coupling_size_MHz": 638, "highest_NQR_line_MHz": 340}}}, "structure": {"cell": {"a": 11.577, "b": 4.368, "c": 8.941, "beta": 127.84}, "sites": [["La", "4i", 0.0823, 0, 0.3798], ["La", "4i", 0.3109, 0, 0.9115], ["Ru", "2a", 0, 0, 0], ["Ir", "4i", 0.343, 0, 0.3556]], "relaxed_in": "r²SCAN", "starting_structure": "a calculated one from the Alexandria database"}, "ground_state": {"method": "r²SCAN", "program": "dft", "energy_above_hull_meV_per_atom": 19, "magnetic_order": "none"}, "notes_on_the_results": {"notes": ["By Löwdin's projections in the DFT code, Ir's d orbitals hold 8.09 electrons, and dxy + dx²−y² − (dxz + dyz)/2 − dz² is +0.09, with z along the axis of Vzz. These counts move charge from anions to cations, so they compare only between sites with like neighbours, and to about 0.03 electron. A positive imbalance makes Vzz more positive, but uneven p orbitals, which aren't counted, often outweigh it.", "The gradient at Ir is less sure than the known error says.", "At La1, La2 and Ru, a coarser mesh of k-points may change the gradient by up to a quarter, or by 0.04 × 10²¹ V/m² where it is small."]}, "run_times": {"this_property": ["r²SCAN single point with electric field gradients (7 atoms, 2,430 k-points): 94 s on 16 vCPUs (Intel Xeon).", "r²SCAN single point with electric field gradients on a coarser k-mesh as a check (7 atoms, 1,120 k-points): 59 s on 4 vCPUs (Intel Xeon).", "r²SCAN single point (7 atoms, 576 k-points): 13 s on 16 vCPUs (AMD EPYC).", "Together these used 32 vCPU-minutes."]}}